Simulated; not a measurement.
{"material": "amorphous SiO₂/largely crystalline HfO₂ with an oxide layer of 75% Sr and 25% Ga", "family": "dipole layers between amorphous silica and largely crystalline hafnia", "design": {"dopant": "Sr", "codopant": "Ga", "share": 25}, "added_cations_1e14_per_cm2": {"Ga": 1.81, "Sr": 5.44}, "method": "Learned potentials made this structure. NEP89 quenched the two films, and PET-MAD relaxed them, and then, with every mass set to 25 u, melted the middle of the stack at 5000 K, held it at 3200 K for 4.5 ps, cooled it to 1400 K in 9 ps and then to 100 K, and relaxed it. r²SCAN at 500 eV (PAW, Γ point, dipole correction) then relaxed it for up to 12 steps, towards 0.12 eV/Å. Atoms tagged 0 stayed where the potentials put them, and those tagged 2 moved as one body. The undoped stacks' and crystalline oxides' values were calculated beforehand in the DFT code, with the same PAW files. A threshold shift is the vacuum step of a blank, which is the same stack with a layer of HfO₂, less this stack's.", "check_against_measurements": "This method missed its check: for six elements, differences between mean shifts were 0.32 V off, where 0.25 was allowed and predicting no change gives 0.44. That supports a large change's direction, and not its size. The other quantities are unchecked. No measured shift was compared for Ga. Measured with Sr alone, in other stacks: the most negative of five caps of unknown dose (Kirsch et al., Applied Physics Letters, 2008), whose shifts were 0.25 to 0.6 V in size (Sivasubramani et al., VLSI Symposium 2007).", "limits": "There is no silicon channel, gate metal or fixed charge, and the layer was put at the interface by hand. The potentials have no explicit long-range electrostatics. PET-MAD's energies favour large dipoles more than r²SCAN's do, so it probably exaggerates differences between layers. The slab's free faces can set its gap. The melt's height is fixed by an assumed volume for each oxide, which the added thickness mostly repeats.", "note": "This is one small glass. Its step scatters from glass to glass by 0.6 to 1.2 V, depending on the layer, so only the mean of many is a prediction. A state's shares are as the DFT code divides it among the atoms, and another division would give other shares.", "zero_of_the_shifts": "The blank only adds HfO₂ to HfO₂, which should shift nothing, yet its vacuum step lies 0.26 ± 0.05 V from that of the stack with no layer, for an unknown cause. So the zero of these shifts is unsure by about that much, and those from the blank were mostly more negative than the measured ones.", "threshold_shift_of_all_cells_V": {"mean": -0.777, "standard_error": 0.074, "cells": 128, "mean_from_the_stack_with_no_layer": -0.512}, "r2SCAN": {"vacuum_step_hafnia_less_silica_eV": -0.997, "slab_gap_eV": 3.7, "highest_filled_state_shares": {"O": 0.95, "Si": 0.0, "Hf": 0.03, "Sr": 0.02, "Ga": 0.0}, "lowest_empty_state_shares": {"O": 0.4, "Si": 0.0, "Hf": 0.59, "Sr": 0.0, "Ga": 0.0}, "threshold_shift_V": -0.591, "largest_force_left_eV_per_angstrom": 0.116, "dopants": {"Ga": {"effective_coordination_number": 3.89, "oxygen_bond_angstrom": 1.856, "share_of_its_oxygens_on_Si": 0.71, "share_of_its_oxygens_on_Hf": 0.14}, "Sr": {"effective_coordination_number": 5.05, "oxygen_bond_angstrom": 2.536, "share_of_its_oxygens_on_Si": 0.41, "share_of_its_oxygens_on_Hf": 0.62}}, "Si_O_Si_bridges": 42, "oxygens_on_one_Si": 12, "O_O_bonds": 0}, "structure_from_the_learned_potentials": {"cell_angstrom": [10.5, 10.5, 29.0], "elements": "O Si O O Si O O O O O O O Si Si O O Si Si O O Si O O O O O O Si Si O Si Si O Si Si Si O Si O O O Si Si O O O O O Si Si O O Si Si O O O O O O Si O O O O Si O O O O Si O O O O Hf O O Hf O O O O O O O Hf O O O O O O Hf O O O O Hf O O O Hf Hf O O Hf Hf O O O O O O O O Hf O Hf O Hf Hf O Hf O Hf O Hf O Hf Hf O Hf O O Hf O Hf Hf O O Hf O Hf Sr Sr Sr Ga Sr Ga O O O O O O O O O Sr Sr", "tags": "11101010001001110000010010011111101100010101111100010010000101001011001012222211221111222121212211221211112221111112122212222121211121212221121111111111111111111", "positions_angstrom": [[2.748, 5.083, 10.483], [1.234, 7.197, 11.475], [0.031, 1.539, 10.613], [10.174, 3.996, 5.265], [9.17, 2.053, 13.907], [6.128, 1.006, 5.743], [8.018, 1.356, 14.839], [4.032, 7.667, 8.366], [0.287, 7.834, 7.581], [8.171, 8.088, 7.931], [4.806, 0.994, 12.436], [9.475, 1.37, 5.656], [5.433, 10.312, 6.637], [3.361, 3.877, 9.561], [9.803, 8.734, 9.903], [5.546, 1.186, 10.125], [9.619, 8.668, 8.331], [2.504, 10.096, 6.899], [2.319, 4.42, 5.644], [2.261, 8.677, 6.097], [0.765, 8.012, 6.036], [6.874, 7.113, 9.953], [1.303, 0.606, 6.526], [10.314, 9.224, 5.426], [8.292, 7.792, 11.967], [5.412, 8.695, 6.32], [7.575, 3.194, 5.567], [2.354, 4.752, 12.034], [5.11, 0.028, 11.146], [4.665, 3.457, 10.4], [6.704, 7.813, 11.413], [9.01, 1.162, 11.045], [10.148, 3.973, 9.826], [4.936, 7.294, 7.062], [6.756, 4.712, 17.372], [0.755, 2.971, 10.486], [6.409, 2.52, 7.869], [6.594, 1.3, 8.931], [6.242, 6.45, 7.509], [2.13, 2.763, 9.662], [8.523, 5.543, 8.489], [9.548, 8.721, 11.488], [10.264, 0.127, 6.31], [8.034, 1.277, 9.733], [1.035, 3.732, 11.932], [0.482, 8.494, 12.279], [5.771, 6.98, 12.322], [6.344, 9.454, 11.442], [9.132, 2.937, 5.974], [0.816, 5.0, 5.897], [6.099, 10.469, 8.12], [2.173, 7.809, 10.302], [6.217, 2.586, 6.244], [9.75, 4.507, 8.363], [2.081, 6.274, 12.591], [9.269, 3.171, 7.578], [0.504, 5.069, 7.495], [4.152, 6.164, 6.186], [0.719, 6.55, 5.333], [4.011, 9.527, 10.528], [3.755, 4.588, 6.416], [6.151, 3.736, 13.215], [2.544, 9.824, 8.491], [3.454, 4.271, 7.98], [10.484, 6.374, 10.996], [7.463, 6.754, 8.502], [9.069, 3.654, 14.226], [8.619, 2.132, 12.289], [3.888, 0.28, 6.496], [4.923, 3.544, 5.918], [3.208, 8.659, 9.413], [9.679, 10.195, 7.773], [6.818, 4.317, 18.959], [2.669, 2.457, 21.715], [10.443, 2.449, 21.91], [4.073, 7.698, 22.205], [2.701, 0.7, 23.666], [7.952, 0.701, 23.666], [1.114, 6.584, 16.71], [9.252, 2.562, 17.866], [10.437, 5.945, 21.914], [7.947, 4.2, 23.681], [3.827, 7.53, 20.13], [5.339, 5.488, 17.152], [3.676, 0.749, 20.078], [1.162, 8.018, 19.707], [9.32, 4.196, 22.205], [2.697, 4.197, 23.675], [0.262, 0.694, 23.725], [2.398, 7.911, 16.029], [2.66, 5.943, 21.718], [6.894, 3.442, 16.355], [7.91, 5.943, 21.72], [8.282, 6.008, 19.461], [7.919, 2.459, 21.719], [10.443, 9.444, 21.906], [1.165, 10.321, 18.671], [6.471, 6.967, 19.371], [1.41, 2.448, 23.297], [7.949, 7.696, 23.67], [4.105, 9.258, 18.143], [5.508, 7.703, 23.735], [3.912, 9.414, 16.126], [7.395, 1.073, 16.836], [1.408, 3.961, 19.878], [9.133, 4.214, 20.109], [4.073, 4.2, 22.205], [6.661, 2.451, 23.302], [5.189, 9.448, 21.913], [6.688, 1.494, 18.706], [9.182, 0.681, 20.088], [2.779, 6.048, 18.245], [9.064, 7.795, 20.004], [4.132, 4.226, 20.001], [8.384, 10.05, 17.724], [0.258, 7.697, 23.73], [4.761, 5.969, 19.064], [5.513, 0.7, 23.727], [9.325, 7.694, 22.202], [5.506, 4.2, 23.734], [9.961, 9.318, 18.816], [4.078, 0.702, 22.201], [2.697, 7.696, 23.672], [6.657, 5.949, 23.305], [5.194, 2.452, 21.912], [8.195, 2.377, 19.589], [5.186, 5.951, 21.919], [2.71, 9.419, 19.523], [2.667, 9.447, 21.717], [1.656, 6.116, 19.849], [8.678, 7.12, 15.69], [0.068, 5.755, 18.547], [1.409, 9.444, 23.297], [8.034, 5.794, 17.353], [7.919, 9.447, 21.718], [2.939, 2.628, 19.596], [0.255, 4.195, 23.731], [9.33, 0.696, 22.2], [6.659, 9.448, 23.299], [5.799, 0.18, 16.262], [0.095, 1.39, 14.147], [1.405, 5.944, 23.301], [5.012, 8.429, 14.886], [0.401, 3.716, 18.075], [0.57, 9.455, 14.778], [6.644, 9.906, 13.995], [6.414, 9.486, 19.428], [4.887, 2.924, 12.183], [8.924, 5.19, 12.246], [7.291, 4.002, 14.609], [3.402, 3.94, 12.975], [7.424, 5.859, 14.669], [8.55, 8.808, 14.856], [9.036, 10.228, 11.802], [2.065, 2.504, 17.854], [10.136, 8.011, 17.212], [1.07, 4.528, 16.4], [2.68, 0.189, 15.34], [10.433, 6.614, 15.053], [4.858, 6.207, 14.282], [2.029, 2.436, 15.159]]}, "structure_after_r2SCAN": {"cell_angstrom": [10.5, 10.5, 29.0], "elements": "O Si O O Si O O O O O O O Si Si O O Si Si O O Si O O O O O O Si Si O Si Si O Si Si Si O Si O O O Si Si O O O O O Si Si O O Si Si O O O O O O Si O O O O Si O O O O Si O O O O Hf O O Hf O O O O O O O Hf O O O O O O Hf O O O O Hf O O O Hf Hf O O Hf Hf O O O O O O O O Hf O Hf O Hf Hf O Hf O Hf O Hf O Hf Hf O Hf O O Hf O Hf Hf O O Hf O Hf Sr Sr Sr Ga Sr Ga O O O O O O O O O Sr Sr", "tags": "11101010001001110000010010011111101100010101111100010010000101001011001012222211221111222121212211221211112221111112122212222121211121212221121111111111111111111", "positions_angstrom": [[2.674, 5.096, 10.458], [1.19, 7.215, 11.474], [0.002, 1.547, 10.634], [10.174, 3.996, 5.265], [8.902, 2.139, 13.877], [6.128, 1.006, 5.743], [7.684, 1.456, 14.724], [4.032, 7.667, 8.366], [0.287, 7.834, 7.581], [8.171, 8.088, 7.931], [4.736, 1.006, 12.362], [9.475, 1.37, 5.656], [5.433, 10.312, 6.637], [3.305, 3.891, 9.544], [9.797, 8.746, 9.9], [5.476, 1.253, 10.06], [9.619, 8.668, 8.331], [2.504, 10.096, 6.899], [2.319, 4.42, 5.644], [2.261, 8.677, 6.097], [0.765, 8.012, 6.036], [6.854, 7.091, 9.949], [1.303, 0.606, 6.526], [10.314, 9.224, 5.426], [8.246, 7.83, 11.919], [5.412, 8.695, 6.32], [7.575, 3.194, 5.567], [2.295, 4.769, 12.009], [5.077, 0.071, 11.063], [4.61, 3.498, 10.371], [6.672, 7.912, 11.35], [8.976, 1.185, 11.052], [10.129, 3.983, 9.829], [4.936, 7.294, 7.062], [6.272, 4.85, 17.199], [0.721, 2.974, 10.489], [6.409, 2.52, 7.869], [6.594, 1.3, 8.931], [6.242, 6.45, 7.509], [2.085, 2.771, 9.647], [8.523, 5.543, 8.489], [9.514, 8.753, 11.478], [10.264, 0.127, 6.31], [8.017, 1.264, 9.73], [1.006, 3.72, 11.94], [0.44, 8.508, 12.266], [5.64, 7.223, 12.27], [6.379, 9.564, 11.297], [9.132, 2.937, 5.974], [0.816, 5.0, 5.897], [6.099, 10.469, 8.12], [2.146, 7.819, 10.306], [6.217, 2.586, 6.244], [9.75, 4.507, 8.363], [2.05, 6.291, 12.584], [9.269, 3.171, 7.578], [0.504, 5.069, 7.495], [4.152, 6.164, 6.186], [0.719, 6.55, 5.333], [4.003, 9.52, 10.508], [3.755, 4.588, 6.416], [6.117, 3.799, 13.002], [2.544, 9.824, 8.491], [3.454, 4.271, 7.98], [10.453, 6.37, 11.005], [7.463, 6.754, 8.502], [8.828, 3.735, 14.212], [8.506, 2.191, 12.23], [3.888, 0.28, 6.496], [4.923, 3.544, 5.918], [3.192, 8.649, 9.409], [9.679, 10.195, 7.773], [6.311, 4.452, 18.782], [2.129, 2.588, 21.53], [9.904, 2.58, 21.725], [3.534, 7.829, 22.02], [2.162, 0.831, 23.481], [7.413, 0.831, 23.481], [0.712, 6.706, 16.53], [8.771, 2.684, 17.68], [9.897, 6.076, 21.729], [7.407, 4.33, 23.496], [3.297, 7.639, 19.948], [4.849, 5.605, 16.954], [3.153, 0.872, 19.896], [0.656, 8.142, 19.544], [8.78, 4.326, 22.02], [2.158, 4.328, 23.491], [-0.277, 0.825, 23.54], [1.989, 8.063, 15.904], [2.121, 6.074, 21.533], [6.445, 3.573, 16.192], [7.371, 6.074, 21.535], [7.77, 6.142, 19.282], [7.38, 2.59, 21.535], [9.904, 9.574, 21.721], [0.706, 10.41, 18.431], [5.961, 7.102, 19.175], [0.871, 2.579, 23.112], [7.41, 7.827, 23.486], [3.682, 9.368, 18.012], [4.969, 7.834, 23.55], [3.546, 9.525, 15.991], [6.973, 1.206, 16.684], [0.91, 4.08, 19.664], [8.63, 4.359, 19.929], [3.534, 4.33, 22.02], [6.122, 2.582, 23.117], [4.65, 9.579, 21.728], [6.233, 1.635, 18.526], [8.693, 0.806, 19.9], [2.291, 6.183, 18.064], [8.554, 7.918, 19.814], [3.622, 4.36, 19.814], [7.916, 10.146, 17.546], [-0.281, 7.828, 23.545], [4.263, 6.103, 18.875], [4.973, 0.83, 23.543], [8.785, 7.825, 22.017], [4.966, 4.33, 23.549], [9.501, 9.432, 18.648], [3.539, 0.832, 22.016], [2.158, 7.827, 23.488], [6.117, 6.079, 23.12], [4.655, 2.583, 21.727], [7.723, 2.521, 19.414], [4.647, 6.082, 21.734], [2.234, 9.537, 19.34], [2.128, 9.578, 21.532], [1.143, 6.238, 19.666], [8.315, 7.271, 15.544], [-0.401, 5.87, 18.329], [0.87, 9.575, 23.112], [7.536, 5.943, 17.185], [7.38, 9.578, 21.533], [2.441, 2.754, 19.42], [-0.284, 4.326, 23.546], [8.79, 0.826, 22.015], [6.12, 9.579, 23.114], [5.375, 0.32, 16.107], [-0.185, 1.488, 14.176], [0.866, 6.074, 23.116], [4.669, 8.492, 14.818], [-0.059, 3.835, 17.846], [0.242, 9.598, 14.691], [6.265, 9.976, 13.918], [5.96, 9.624, 19.256], [4.812, 2.938, 12.122], [8.812, 5.268, 12.249], [7.045, 4.114, 14.513], [3.354, 3.979, 12.95], [7.131, 5.959, 14.505], [8.209, 8.93, 14.673], [9.041, 10.261, 11.813], [1.592, 2.602, 17.673], [9.715, 8.131, 17.036], [0.682, 4.651, 16.217], [2.368, 0.309, 15.165], [10.041, 6.728, 14.86], [4.6, 6.309, 14.108], [1.783, 2.569, 15.049]]}, "run_times": ["melt and quench of 2 cells with the learned potential PET-MAD, 64 runs (161 atoms): 2,079 to 7,228 s each on 4 vCPUs (AMD EPYC, Intel Xeon).", "r²SCAN relaxation, 128 runs (161 atoms): 100 to 903 s each on 16 vCPUs (AMD EPYC, Intel Xeon).", "HSE06 single point, 4 runs (161 atoms): 386 to 603 s each on 16 vCPUs (AMD EPYC)."]}